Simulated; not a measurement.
{"formula": "FeGa3", "space_group": "P4_2/mnm", "property": "the formation energy and the cohesive energy", "method": {"name": "the RPA on formation and cohesion, starting from the crystal as relaxed in r²SCAN", "program": "VASP 6.6.1", "as_run": ["VASP calculated the energy by the RPA, with exact exchange, on r²SCAN's orbitals, for the structure that r²SCAN relaxed, and moved no atom."], "by_quantity": ["formation energy, cohesive energy: RPA"], "in_general": "Exact exchange plus correlation in the random-phase approximation (RPA), on r²SCAN's orbitals, for the relaxed crystal, its elements and most free atoms, without vibrations. It takes metals and magnets. In our tests it missed 41 measured formation enthalpies by 0.05 eV per atom on average, and r²SCAN by 0.07. Twelve light insulators' cohesive energies were 0.1 to 0.4 eV per atom below the measurements in Goldzak et al. (2022). VASP gives the exchange and correlation energies. In a second check, our DFT code repeats them for the crystal and most elements, but no free atom. Our own scripts combine and extrapolate runs with several cutoffs, k-meshes, boxes and frozen cores.", "caveats": ["The error is judged from the changes with the k-mesh and from tests against a second program. The cohesive energy's error also has an allowance for the free atoms, which is largest, and partly a guess, for an open d shell. Both errors leave out the RPA's own error.", "The RPA's orbitals, r²SCAN's and not PBEsol's, were chosen here partly because they matched measured energies and volumes slightly better, in tests that may have included this crystal."]}, "notes": ["VASP calculated the energy by the RPA, with exact exchange, on r²SCAN's orbitals, for the structure that r²SCAN relaxed, and moved no atom.", "The error is judged from the changes with the k-mesh and from tests against a second program. The cohesive energy's error also has an allowance for the free atoms, which is largest, and partly a guess, for an open d shell. Both errors leave out the RPA's own error. Between two forms of one formula the elements cancel, which usually leaves an error of 0.01 to 0.025 eV per atom. The calculations went as far as 18 k-points for FeGa₃."], "structure": {"cell": {"a": 6.185, "c": 6.495}, "sites": [["Fe", "4f", 0.157, 0.157, 0], ["Ga", "4c", 0, 0.5, 0], ["Ga", "8j", 0.3447, 0.3447, 0.2637]], "relaxed_in": "r²SCAN", "starting_structure": "a measured one from the Crystallography Open Database"}, "values": {"formation_energy_by_the_RPA_in_eV_per_atom": -0.24, "cohesive_energy_by_the_RPA_in_eV_per_atom": 3.34}, "notes_on_the_results": {"notes": ["Formation energy by the RPA: −0.24 ± 0.03 eV per atom, from ferromagnetic bcc Fe (space group Im-3m) and α-Ga (space group Cmce), whose energies were found beforehand. r²SCAN makes the moments of metallic Fe too large, so the magnetic part of its energy is the RPA's on PBEsol's orbitals, which in VASP raises the metal's energy by 0.03 eV for each Fe atom. Solid Fe and Ga are as r²SCAN+rVV10 relaxed them.", "r²SCAN itself gives a formation energy of −0.103 eV per atom.", "Cohesive energy by the RPA: 3.34 ± 0.17 eV per atom, from free atoms, without zero-point motion. For comparison, it gives 4.2 ± 0.6 for ferromagnetic bcc Fe and 2.72 for α-Ga, in eV per atom.", "r²SCAN itself gives a cohesive energy of 3.40 eV per atom. On the same structure as the RPA, exact exchange alone gives −1.2 eV per atom, so that without correlation the crystal wouldn't be bound."], "on_the_method": {"uncertainty_of_the_calculation": {"formation energy": "0.03 eV per atom", "cohesive energy": "0.17 eV per atom"}}}, "run_times": {"this_calculation": ["Choice of k-meshes: 1 s on 4 vCPUs (AMD EPYC).", "VASP, r²SCAN ground state, 6 runs (16 atoms): from 61 s (6 k-points) to 4.7 min (6×6×6 k-mesh) on 16 vCPUs, summing to 11 min.", "VASP, RPA@r²SCAN total energy with its ground state (16 atoms, 4 k-points, 540 eV cutoff, all bands, 360 eV response cutoff): 4.7 h on 32 vCPUs (AMD EPYC).", "VASP, EXX@r²SCAN energy with its ground state, 2 runs (16 atoms, 2×2×2 k-mesh): 7.2 to 7.6 min each on 16 vCPUs.", "VASP, RPA@r²SCAN total energy at reduced cutoffs with its ground state (16 atoms, 4 k-points, 400 eV cutoff, bands to 220 eV, 150 eV response cutoff): 13 min on 16 vCPUs (AMD EPYC).", "VASP, RPA@r²SCAN total energy at reduced cutoffs with its ground state, 2 runs (16 atoms, 400 eV cutoff, bands to 220 eV, 150 eV response cutoff): 25 min (2×2×2 k-mesh) and 58 min (18 k-points) on 32 vCPUs.", "Together these used 204 vCPU-hours."]}}